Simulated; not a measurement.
{"formula": "ScCu4", "space_group": "I4/m", "property": "orbital make-up of the electronic states", "method": {"name": "r²SCAN, with Löwdin's projections of the states", "program": "our DFT code", "known_error": "In our tests on 61 crystals, our DFT code and VASP agreed within 0.05 eV on a centre and 1 point on a share nine times in ten, but another choice of orbitals often changes a share by 10 to 60% of itself, and typically moves a centre by 0.1 eV, or by 0.3 for an early metal's d and 0.7 for a metal's p."}, "notes": ["Our DFT code projects the states on free atoms' orbitals, made orthogonal by Löwdin's method, and our own script averages over energy, so counts and shares are approximate.", "A shell's centre is the mean energy of the middle 80% of its filled states, over all its element's atoms, and its marks are the means around their 10% and 90% points. Its count includes its share of the bonds, so a formally empty shell has one too.", "Energies are from the Fermi level, and states are counted down to −12 eV, or −17 for Sc 3d. A shell may have gaps between its marks, so its centre is a mean and needn't be a level. Weight in a distant band can pull a mark far out, and the centre too.", "Densities of states are of both spins, and are converged to about 5%, except beside narrow peaks and in dips. Those at the Fermi level are averaged over about 0.1 eV, so beside a steep edge they take in its tail.", "The d shell of Sc is wide enough to take in part of the neighbours' states, so its weight in the filled states and at the Fermi level can be too high."], "caution": "Some of these results are doubtful; see the notes after them.", "values": {"filled_shells": {"Sc 3d": {"electrons_per_atom": 2.1, "centre_eV": -2.44, "lower_mark_eV": -5.0, "upper_mark_eV": -0.3}, "Cu 3d": {"electrons_per_atom": 9.7, "centre_eV": -3.21, "lower_mark_eV": -4.4, "upper_mark_eV": -2.2}}, "states_at_the_fermi_level_per_eV_per_atom": 0.3, "mean_states_per_eV_per_atom_in_ranges_from_the_fermi_level": {"−1.5 to 0 eV": 0.42, "−0.3 to 0 eV": 0.34, "0 to 0.3 eV": 0.24, "0 to 1.5 eV": 0.37}, "shares_at_the_fermi_level_percent": {"Sc 3d": 42, "Cu 3d": 17, "the rest": 41}, "states_at_the_fermi_level_per_eV_per_atom_of_its_element": {"Sc 3d": 0.64, "Cu 3d": 0.064}}, "structure": {"cell": {"a": 5.924, "c": 3.772}, "sites": [["Sc", "2a", 0, 0, 0], ["Cu", "8h", 0.192, 0.4109, 0]], "relaxed_in": "r²SCAN", "starting_structure": "a calculated one from the Alexandria database"}, "ground_state": {"method": "r²SCAN", "program": "our DFT code", "energy_above_hull_meV_per_atom": 32, "magnetic_order": "none"}, "notes_on_the_results": {"notes": ["Within 1.5 eV of the Fermi level the density of states, per eV and atom and averaged over about 0.1 eV, is highest (0.73) at +1.30 eV. Within 1.5 eV of the Fermi level it is lowest (0.18) at +0.70 eV.", "The rest of the states lies in shells that aren't named, such as most elements' outer s, or in no orbital, as between the atoms. At the Fermi level it is so large that the named shells are a poor description. Most metals' empty p shells aren't projected on, so their neighbours' counts and shares take in part of that weight."]}, "run_times": {"this_property": ["Our DFT code, r²SCAN single point with density of states (5 atoms, 11×11×11 k-mesh, 21×21×21 k-mesh for the density of states): 19 s on 16 vCPUs (AMD EPYC)."]}}